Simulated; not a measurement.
{"formula": "LuMn4Al8", "space_group": "I4/mmm", "property": "relaxed structure and formation energy", "method": {"name": "r²SCAN", "program": "dft", "known_error": "On magnetic metals in our tests, it missed measured formation enthalpies by 0.08 eV per atom and volumes by 2% on average. Its competing phases and elements may have used one too. Put on one zero, their energies agreed within 0.13 meV per atom in nine of ten, but about one magnetic run in fifty ended in another state."}, "notes": ["A learned potential took the relaxation's first steps, and DFT finished it. No distortion of lower symmetry was looked for, except any that an order of spins or orbitals brings, so the crystal may be unstable against one.", "The hull is built from a list of measured and predicted phases of these elements, in the same method. Most of those were relaxed by a learned potential and then loosely by DFT, which in a few left the potential's cell as it was.", "In our tests the cohesive energies of 22 transition metals missed by 0.4 eV per atom on average, and a compound carries its elements' errors in proportion.", "The states at the Fermi level are averaged over about 0.1 eV.", "A label such as Al1 counts that element's sites, in the structure's order.", "Our list of phases has no other structure of this formula, so none was compared.", "A non-collinear magnetic order, of which none was calculated, may be lower.", "r²SCAN can give a metal moments that are too large, or that the real one lacks, and can choose the wrong order."], "caution": "Some of these results are doubtful; see the notes after them.", "structure": {"cell": {"a": 8.835, "c": 5.066}, "sites": [["Lu", "2a", 0, 0, 0], ["Mn", "8f", 0.25, 0.25, 0.25], ["Al", "8i", 0.3405, 0, 0], ["Al", "8j", 0.2804, 0.5, 0]], "relaxed_in": "r²SCAN", "before_relaxation": {"source": "a calculated one from the Materials Project", "space_group": "I4/mmm", "cell": {"a": 8.763, "c": 5.195}, "sites": [["Lu", "2a", 0, 0, 0], ["Mn", "8f", 0.25, 0.25, 0.25], ["Al", "8i", 0.3401, 0, 0], ["Al", "8j", 0.2754, 0.5, 0]]}}, "values": {"formation_energy_eV_per_atom": -0.358, "energy_above_hull_meV_per_atom": 0, "cohesive_energy_eV_per_atom": 3.9, "band_gap_eV": 0.0, "states_at_fermi_level_per_eV_per_atom": 0.27, "unenhanced_sommerfeld_coefficient_mJ_per_K2_per_mol_of_atoms": 0.65, "density_g_per_cm3": 5.13, "volume_Å3_per_atom": 15.21, "magnetic_order": "antiferromagnetic", "kind_of_order_is_decided_in_this_method": true, "net_moment_μB_per_formula_unit": 0.0, "dimensions_of_bonding": 3, "is_polar": false, "nearest_neighbours_Å": {"Mn–Mn": 2.53, "Mn–Al": 2.56, "Lu–Al": 3.01}, "neighbours": {"Lu": "12 Al (4 at 3.01 and 8 at 3.19 Å) and 8 Mn at 3.37 Å", "Mn": "2 Mn at 2.53 Å, 8 Al (4 at 2.56 and 4 at 2.67 Å) and 2 Lu at 3.37 Å [icosahedron]", "Al1": "4 Mn at 2.67 Å, 9 Al (5 at 2.75 to 2.85 and 4 at 3.22 Å) and 1 Lu at 3.01 Å", "Al2": "4 Mn at 2.56 Å, 6 Al (2 at 2.74, 2 at 2.75 and 2 at 2.85 Å) and 2 Lu at 3.19 Å [distorted icosahedron]"}, "lowest_mixture_of_other_formulas": [{"formula": "MnAl", "space_group": "P4/mmm", "share_of_atoms": 0.385, "formation_energy_eV_per_atom": -0.324, "structure_is_from": "the Materials Project"}, {"formula": "LuAl3", "space_group": "Pm-3m", "share_of_atoms": 0.308, "formation_energy_eV_per_atom": -0.449, "structure_is_from": "the Materials Project"}, {"formula": "Mn3Al5", "space_group": "I4/mmm", "share_of_atoms": 0.308, "formation_energy_eV_per_atom": -0.283, "structure_is_from": "Alexandria"}], "energy_above_that_mixture_meV_per_atom": -8}, "notes_on_the_results": {"notes": ["The formation energy is relative to hcp Lu (ferromagnetic in r²SCAN, unlike the real metal; the moments lower it by about 25 meV per atom), antiferromagnetic δ-Mn (lower in r²SCAN than its usual form) and fcc Al.", "The relaxed crystal is itself among the listed phases, one from the Materials Project, and the Materials Project or the COD lists a sample in its space group.", "Against the structure on which the magnetic orders were first compared, the lowest one's relaxation strains the crystal by up to 2.5%."]}, "run_times": {"relaxation_and_ground_state": ["r²SCAN single point, 3 runs (13 atoms): from 9 s (45 k-points, spin-polarised) to 18 s (256 k-points, spin-polarised, light settings) on 4 vCPUs (AMD EPYC), summing to 40 s.", "r²SCAN single point, 12 runs (spin-polarised): from 9 s (13 atoms, 256 k-points, light settings) to 37 s (52 atoms, 64 k-points, light settings) on 16 vCPUs (AMD EPYC), summing to 3.5 min.", "r²SCAN relaxation, 3 runs (spin-polarised, 6 steps): from 15 s (13 atoms, 256 k-points) to 23 s (13 atoms, 180 k-points) on 16 vCPUs (AMD EPYC), summing to 57 s.", "r²SCAN single point with band energies (26 atoms, 250 k-points, bands at 69 k-points, spin-polarised): 39 s on 16 vCPUs (AMD EPYC).", "Together these used 83 vCPU-minutes."]}}